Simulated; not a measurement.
{"formula": "La5AuSn3", "space_group": "P6_3/mcm", "property": "electric field gradients and quadrupole couplings", "method": {"name": "r²SCAN", "program": "dft", "known_error": "These runs use the DFT code's usual PAW data, as the ground state did."}, "notes": ["The gradients are for atoms at rest. Vzz is the tensor's principal value of largest size. A coupling is the size of eQVzz/h, for the isotope's tabulated quadrupole moment Q (Stone, IAEA, INDC(NDS)-0833, 2021). A site's number counts its element's sites in the structure's order.", "Spin–orbit coupling is left out, which can move the gradients at and beside Au and Sn. In our tests it moved some heavy elements' by next to nothing, and Bi's in Bi₂Se₃ by over half.", "The gradients are those of the magnetic state, whose order, uneven filling of the orbitals or slight distortion can give a site a gradient or an asymmetry that the structure's symmetry forbids. Where it makes a site's atoms differ, the largest is given. An NQR line leaves out the hyperfine field of that order, which would split it.", "The remaining notes are on the crystal's structure and ground state.", "r²SCAN can give a metal moments that are too large, or that the real one lacks, and can choose the wrong order."], "caution": "Some of these results are doubtful; see the notes after them.", "values": {"sites": {"La1": {"Vzz_1e21_V_per_m2": 7.48, "asymmetry": 0.0, "isotope": "139La", "quadrupole_coupling_size_MHz": 37.3, "highest_NQR_line_MHz": 7.98}, "La2": {"Vzz_1e21_V_per_m2": -3.58, "asymmetry": 0.45, "isotope": "139La", "quadrupole_coupling_size_MHz": 17.8, "highest_NQR_line_MHz": 3.74}, "Au": {"Vzz_1e21_V_per_m2": -1.98, "asymmetry": 0.0, "Vzz_axis": "along c (towards a neighbouring Au)", "isotope": "197Au", "quadrupole_coupling_size_MHz": 26.2, "highest_NQR_line_MHz": 13.1}, "Sn": {"Vzz_1e21_V_per_m2": 8.3, "asymmetry": 0.4}}}, "structure": {"cell": {"a": 9.733, "c": 7.007}, "sites": [["La", "4d", "1/3", "2/3", 0], ["La", "6g", 0.2682, 0, 0.25], ["Au", "2b", 0, 0, 0], ["Sn", "6g", 0.617, 0, 0.25]], "relaxed_in": "r²SCAN", "starting_structure": "a guess, made by putting other elements into another crystal's structure, and relaxing or resizing it with learned potentials"}, "ground_state": {"method": "r²SCAN", "program": "dft", "energy_above_hull_meV_per_atom": 38, "magnetic_order": "ferromagnetic"}, "notes_on_the_results": {"notes": ["At Au, a coarser mesh of k-points changes the gradient by 11%.", "By Löwdin's projections in the DFT code, Au's d orbitals hold 9.65 electrons, and dxy + dx²−y² − (dxz + dyz)/2 − dz² is 0.00, with z along the axis of Vzz. These counts move charge from anions to cations, so they compare only between sites with like neighbours, and to about 0.03 electron. A positive imbalance makes Vzz more positive, but uneven p orbitals, which aren't counted, often outweigh it.", "The gradient at Au is less sure than the known error says. Those of linear gold(I) were 11 to 38% too small, and those of square-planar gold(III) up to 1.9 mm/s off, most of all where the measured one is near zero.", "At La1, La2 and Sn, a coarser mesh of k-points may change the gradient by up to a quarter, or by 0.04 × 10²¹ V/m² where it is small."]}, "run_times": {"this_property": ["r²SCAN single point with electric field gradients (18 atoms, 441 k-points, spin-polarised): 2.0 min on 16 vCPUs (Intel Xeon).", "r²SCAN single point with electric field gradients on a coarser k-mesh as a check (18 atoms, 175 k-points, spin-polarised): 9.5 min on 4 vCPUs (Intel Xeon).", "r²SCAN single point (18 atoms, 252 k-points, spin-polarised): 2.1 min on 16 vCPUs (AMD EPYC).", "Together these used 1.7 vCPU-hours."]}}